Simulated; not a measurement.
{"formula": "Na4Ga3Ge3O12Cl", "space_group": "P-43n", "property": "electric field gradients and quadrupole couplings", "method": {"name": "r²SCAN", "program": "dft", "known_error": "In our tests on 74 crystals, 83 quadrupole couplings of various elements lay typically 10% from the measured ones, and within 25% four times in five, though small ones can be far off."}, "notes": ["The gradients are for atoms at rest. Vzz is the tensor's principal value of largest size. A coupling is the size of eQVzz/h, for the isotope's tabulated quadrupole moment Q (Stone, IAEA, INDC(NDS)-0833, 2021).", "The remaining notes are on the crystal's structure and ground state.", "The gap in r²SCAN is typically 20 to 30% too narrow, by our tests."], "values": {"sites": {"Na": {"Vzz_1e21_V_per_m2": -0.199, "asymmetry": 0.0, "isotope": "23Na", "quadrupole_coupling_size_MHz": 0.501, "highest_NQR_line_MHz": 0.251}, "Ga": {"Vzz_1e21_V_per_m2": -0.47, "asymmetry": 0.0, "Vzz_axis": "along ⟨100⟩", "isotope": "69Ga", "quadrupole_coupling_size_MHz": 1.94, "highest_NQR_line_MHz": 0.968}, "Ge": {"Vzz_1e21_V_per_m2": 0.37, "asymmetry": 0.0, "isotope": "73Ge", "quadrupole_coupling_size_MHz": 1.74, "highest_NQR_line_MHz": 0.29}, "O": {"Vzz_1e21_V_per_m2": 10.0, "asymmetry": 0.55, "isotope": "17O", "quadrupole_coupling_size_MHz": 6.2, "highest_NQR_line_MHz": 1.77}, "Cl": {"Vzz_1e21_V_per_m2": 0.0}}}, "structure": {"cell": {"a": 9.115}, "sites": [["Na", "8e", 0.1694, 0.1694, 0.1694], ["Ga", "6c", 0.25, 0.5, 0], ["Ge", "6d", 0.25, 0, 0.5], ["O", "24i", 0.0826, 0.3618, 0.6454], ["Cl", "2a", 0, 0, 0]], "relaxed_in": "r²SCAN", "starting_structure": "a calculated one from the Materials Cloud three-dimensional crystals database, as copied in the data set Massive Atomic Diversity"}, "ground_state": {"method": "r²SCAN", "program": "dft", "energy_above_hull_meV_per_atom": 0, "magnetic_order": "none"}, "notes_on_the_results": {"notes": ["Among the atoms of Ga, Vzz lies along 3 different directions.", "By Löwdin's projections, Ga's p orbital along the axis of Vzz holds 0.41 electrons, and the two across it 0.41 each on average. These counts move charge from anions to cations, so they compare only between sites with like neighbours, and to about 0.03 electron. In our tests an imbalance of under 0.2 electron followed the gradient poorly."]}, "run_times": {"this_property": ["r²SCAN single point with electric field gradients (46 atoms, 54 k-points): 17 s on 16 vCPUs (AMD EPYC).", "r²SCAN single point (46 atoms, 54 k-points): 32 s on 16 vCPUs (AMD EPYC).", "Together these used 13 vCPU-minutes."]}}